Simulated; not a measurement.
{"formula": "Ra4Pd", "space_group": "P2/m", "property": "optical response and colour of a metal", "method": {"name": "r²SCAN+rVV10", "program": "dft", "known_error": "In our tests on 21 metals, its reflectance near 633 nm missed the measured one by 4 percentage points in the median, but by 19 to 28 in copper, TiN and AuAl₂, and in an earlier test by 38 in VN."}, "notes": ["The spectrum is that of independent particles, without local fields or spin–orbit coupling. The free electrons' damping isn't calculated, but taken as 0.1 eV. The transitions between bands are smeared by 0.1 eV, and their lifetimes, which would smooth peaks and dips, are left out.", "A reflectance is a flat surface's at normal incidence, and the colour is that of its mirror reflection in daylight. They and ε are means over polarisations. The film is free-standing and has that mean ε, and the sunlight is AM1.5G. The sphere is far smaller than the wavelength, and a value for a range is a mean over photon energy.", "Local fields would change ε most for light polarised perpendicular to its chains.", "The lowest plasmon is taken as the first energy at which ε₁ rises through zero with an ε₂ under 2, or under 5 if that zero is sharp. The strongest peak of energy loss can lie far higher.", "The remaining notes are on the crystal's structure and ground state.", "Nearly all the compounds of Ra from which the hull is built are copies of like elements' compounds, so a missing competing phase is likelier than usual."], "structure": {"cell": {"a": 7.706, "b": 4.757, "c": 7.897, "beta": 91.91}, "sites": [["Ra", "2m", 0.2563, 0, 0.6919], ["Ra", "2n", 0.2245, 0.5, 0.1781], ["Pd", "1a", 0, 0, 0]], "relaxed_in": "r²SCAN+rVV10", "starting_structure": "a guess, made by putting other elements into another crystal's structure, with its cell estimated from like compounds, by learned potentials and a fit to DFT's volumes"}, "values": {"unscreened_plasma_energy_of_free_electrons_eV": 1.88, "least_unscreened_plasma_energy_over_polarisations_eV": 1.81, "polarisation_of_plasmon_and_onset": "none, as they are those of the mean ε", "lowest_plasmon_eV": 5.83, "interband_onset_eV": null, "reflectance_percent": {"450 nm": 56, "550 nm": 59, "633 nm": 57, "650 nm": 57}, "permittivity_at_633_nm": {"ε1": -5.4, "ε2": 12}, "interband_ε2": {"0.5 eV": 38, "0.75 eV": 25, "1 eV": 24, "1.25 eV": 22, "1.5 eV": 18, "2 eV": 12, "3 eV": 3.7, "5 eV": 1.5}, "plasmonic_quality_−ε1/ε2_at_633_nm": 0.44, "colour_CIELAB": {"L*": 81, "a*": -3, "b*": 3, "C*": 4}, "sunlight_absorbed_by_an_opaque_piece_percent": 44, "daylight_through_a_10_nm_film_percent": 40, "width_of_hyperbolic_range_eV": 0.0, "absorption_of_a_small_sphere_in_water_um2_per_um3": {"400 to 700 nm": 42, "700 to 1350 nm": 7.5}, "mean_interband_ε2_from_800_to_2500_nm": 24}, "ground_state": {"method": "r²SCAN+rVV10", "program": "dft", "energy_above_hull_meV_per_atom": 0, "magnetic_order": "none"}, "notes_on_the_results": {"notes": ["The free electrons' plasma energy is 1.88 eV (1.9 along b, 1.9 at 34° from a and 1.8 at 36° from c). The mean ε₁ first rises through zero at 0.69 eV, but with an ε₂ of 28 that is too damped to count as a plasmon. The lowest zero that is sharp, or has little loss, is the plasmon at 5.83 eV.", "The mean ε₂ of the transitions between bands is already over 1 at 0.3 eV, the lowest energy that is looked at, so no onset is given. A clear window, in which it stays under 1 just above the plasmon, is looked for only where the plasmon lies under 5 eV.", "At 633 nm, depending on the polarisation, the reflectance runs from 53 to 61%, a contrast of 8 points.", "Between 0.5 and 5 eV, a small sphere of it in water absorbs with its most prominent peak at 4.64 eV, where its cross-section for each volume is 124 μm² per μm³ and ε is −1.6 + 2.0i. The sphere's plasmon needs ε₁ near −3.5 and a small ε₂.", "From 0.57 eV to 1.33 eV, ε₁ is negative for one polarisation and positive for another, and that is the widest of several such stretches. But to count as hyperbolic it has to be larger in size than ε₂ in both, and no such range is 0.05 eV wide. Within that stretch it comes nearest at 0.66 eV, where ε is −4.4 + 32i at 18° from c and 3.5 + 25i at 20° from a."]}, "run_times": {"this_property": ["r²SCAN+rVV10 single point with independent-particle optics (5 atoms, 192 k-points, 99 empty bands, k·p interpolation between the k-points): 19 min on 16 vCPUs (Intel Xeon)."]}}